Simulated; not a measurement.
{"series": "A molecule breaks one of a surface atom's bonds (the etchant: HF; the proton's relay: H₂O; the surface: Ge(100)-(2×1), with one H on each dimer atom; the site: 1; the atom's end groups: H; the atom's bonds to the solid: 3; the kind of bond: one to the solid)", "what_changes": "the bond", "about": "These values are gathered from the members' own records, and the series may have further members that aren't given here. A pair of members is compared in the methods that have both. The methods disagree on it if two put it in opposite orders, each by more than any stated margin, and it's otherwise too close to tell if one is within that margin. Signs are counted likewise. A percentage is null where the mean size is within the margin. Agreement between methods doesn't show that they're right.", "quantities": [{"quantity": "the barrier from the lowest earlier minimum on the surface to the saddle, in eV", "methods_and_checks": ["Plane-wave PAW DFT on slabs in VASP 6.6.1, with no zero-point terms. A learned potential proposed the structures, r²SCAN+rVV10 converged them, and any other method is a single point on those. Where 17 saddles from the same search were set against experiments, mostly for small molecules on silicon and metals, r²SCAN+rVV10's energy from the gas was off by 0.38 eV on average (70% of their mean size), and too low in 16. Against seven measured activation energies of eliminations from silanes, halodisilanes and germanes in the gas, r²SCAN+rVV10 with zero-point terms was off by 0.18 eV on average (8%), and missed our mark on the changes between like reactions (0.28 eV off, or about 100% of their mean size). On those molecules ωB97M-V (7%) and CCSD(T) (5%) met our marks. The highest step of one atom's removal didn't predict the measured activation energies of eight whole etches of Si and SiO₂, and missed our mark. Three of those, all by halogens or their atoms, had a stage for which no path to a stable product was found, and the other five were off by 0.8 eV on average (about 80%). These checks, and any counts of repeated searches, are from calculations in our DFT code, another code. The quickest 26 of 28 steps that were searched afresh in both codes had the same sort of outcome, though in one a search found only a part of the path. Their r²SCAN+rVV10 barriers and other energies differed by a mean 0.018 eV (under 2%), and by at most 0.05 eV but for two reaction energies (0.13 and 0.28 eV), whose searches probably found different products. The other 2 weren't compared. RPBE has no dispersion term, so can put a state that dispersion binds, as it does a large adsorbed molecule, far too high. The methods' agreement is therefore also counted without it. A value “on a cluster” is a hybrid's on the slab, corrected to the named method on a cluster that is cut from it, and so isn't independent of that hybrid's."], "members": [{"member": "to *Ge (a back bond)", "r²SCAN+rVV10": 1.82, "HSE06-D3(BJ)": 1.95, "rev-vdW-DF2": 1.64, "RPBE": 1.67, "ωB97M-V on a cluster": 2.02}, {"member": "to *GeH (a dimer bond)", "r²SCAN+rVV10": 1.55, "HSE06-D3(BJ)": 1.58, "rev-vdW-DF2": 1.37, "RPBE": 1.35, "ωB97M-V on a cluster": 1.64}], "agreement": {"margin": 0.03, "all methods but RPBE and ωB97M-V on a cluster": {"on_each_member's_sign": {"agree": 2, "disagree": 0}, "on_each_pair's_order": {"agree": 1, "disagree": 0}}, "all methods": {"on_each_member's_sign": {"agree": 2, "disagree": 0}, "on_each_pair's_order": {"agree": 1, "disagree": 0}}, "HSE06-D3(BJ) against r²SCAN+rVV10": {"on_each_member's_sign": {"agree": 2, "disagree": 0}, "on_each_pair's_order": {"agree": 1, "disagree": 0}, "mean_difference": 0.08, "mean_absolute_difference_as_percent_of_the_mean_size": 4.7, "mean_absolute_difference_in_changes_between_members_as_percent_of_their_mean_size": 37.0}, "rev-vdW-DF2 against r²SCAN+rVV10": {"on_each_member's_sign": {"agree": 2, "disagree": 0}, "on_each_pair's_order": {"agree": 1, "disagree": 0}, "mean_difference": -0.18, "mean_absolute_difference_as_percent_of_the_mean_size": 10.7, "mean_absolute_difference_in_changes_between_members_as_percent_of_their_mean_size": 0.0}, "RPBE against r²SCAN+rVV10": {"on_each_member's_sign": {"agree": 2, "disagree": 0}, "on_each_pair's_order": {"agree": 1, "disagree": 0}, "mean_difference": -0.175, "mean_absolute_difference_as_percent_of_the_mean_size": 10.4, "mean_absolute_difference_in_changes_between_members_as_percent_of_their_mean_size": 18.5}, "ωB97M-V on a cluster against r²SCAN+rVV10": {"on_each_member's_sign": {"agree": 2, "disagree": 0}, "on_each_pair's_order": {"agree": 1, "disagree": 0}, "mean_difference": 0.145, "mean_absolute_difference_as_percent_of_the_mean_size": 8.6, "mean_absolute_difference_in_changes_between_members_as_percent_of_their_mean_size": 40.7}}}, {"quantity": "the largest rise on the whole way from the reactants to the products, any desorption included, in eV", "methods_and_checks": ["Plane-wave PAW DFT on slabs in VASP 6.6.1, with no zero-point terms. A learned potential proposed the structures, r²SCAN+rVV10 converged them, and any other method is a single point on those. Where 17 saddles from the same search were set against experiments, mostly for small molecules on silicon and metals, r²SCAN+rVV10's energy from the gas was off by 0.38 eV on average (70% of their mean size), and too low in 16. Against seven measured activation energies of eliminations from silanes, halodisilanes and germanes in the gas, r²SCAN+rVV10 with zero-point terms was off by 0.18 eV on average (8%), and missed our mark on the changes between like reactions (0.28 eV off, or about 100% of their mean size). On those molecules ωB97M-V (7%) and CCSD(T) (5%) met our marks. The highest step of one atom's removal didn't predict the measured activation energies of eight whole etches of Si and SiO₂, and missed our mark. Three of those, all by halogens or their atoms, had a stage for which no path to a stable product was found, and the other five were off by 0.8 eV on average (about 80%). These checks, and any counts of repeated searches, are from calculations in our DFT code, another code. The quickest 26 of 28 steps that were searched afresh in both codes had the same sort of outcome, though in one a search found only a part of the path. Their r²SCAN+rVV10 barriers and other energies differed by a mean 0.018 eV (under 2%), and by at most 0.05 eV but for two reaction energies (0.13 and 0.28 eV), whose searches probably found different products. The other 2 weren't compared. RPBE has no dispersion term, so can put a state that dispersion binds, as it does a large adsorbed molecule, far too high. The methods' agreement is therefore also counted without it. A value “on a cluster” is a hybrid's on the slab, corrected to the named method on a cluster that is cut from it, and so isn't independent of that hybrid's."], "members": [{"member": "to *Ge (a back bond)", "r²SCAN+rVV10": 1.82, "HSE06-D3(BJ)": 1.95, "rev-vdW-DF2": 1.64, "RPBE": 1.67, "ωB97M-V on a cluster": 2.02}, {"member": "to *GeH (a dimer bond)", "r²SCAN+rVV10": 1.55, "HSE06-D3(BJ)": 1.58, "rev-vdW-DF2": 1.37, "RPBE": 1.35, "ωB97M-V on a cluster": 1.64}], "agreement": {"margin": 0.03, "all methods but RPBE and ωB97M-V on a cluster": {"on_each_member's_sign": {"agree": 2, "disagree": 0}, "on_each_pair's_order": {"agree": 1, "disagree": 0}}, "all methods": {"on_each_member's_sign": {"agree": 2, "disagree": 0}, "on_each_pair's_order": {"agree": 1, "disagree": 0}}, "HSE06-D3(BJ) against r²SCAN+rVV10": {"on_each_member's_sign": {"agree": 2, "disagree": 0}, "on_each_pair's_order": {"agree": 1, "disagree": 0}, "mean_difference": 0.08, "mean_absolute_difference_as_percent_of_the_mean_size": 4.7, "mean_absolute_difference_in_changes_between_members_as_percent_of_their_mean_size": 37.0}, "rev-vdW-DF2 against r²SCAN+rVV10": {"on_each_member's_sign": {"agree": 2, "disagree": 0}, "on_each_pair's_order": {"agree": 1, "disagree": 0}, "mean_difference": -0.18, "mean_absolute_difference_as_percent_of_the_mean_size": 10.7, "mean_absolute_difference_in_changes_between_members_as_percent_of_their_mean_size": 0.0}, "RPBE against r²SCAN+rVV10": {"on_each_member's_sign": {"agree": 2, "disagree": 0}, "on_each_pair's_order": {"agree": 1, "disagree": 0}, "mean_difference": -0.175, "mean_absolute_difference_as_percent_of_the_mean_size": 10.4, "mean_absolute_difference_in_changes_between_members_as_percent_of_their_mean_size": 18.5}, "ωB97M-V on a cluster against r²SCAN+rVV10": {"on_each_member's_sign": {"agree": 2, "disagree": 0}, "on_each_pair's_order": {"agree": 1, "disagree": 0}, "mean_difference": 0.145, "mean_absolute_difference_as_percent_of_the_mean_size": 8.6, "mean_absolute_difference_in_changes_between_members_as_percent_of_their_mean_size": 40.7}}}, {"quantity": "the saddle's energy from the gas, in eV", "methods_and_checks": ["Plane-wave PAW DFT on slabs in VASP 6.6.1, with no zero-point terms. A learned potential proposed the structures, r²SCAN+rVV10 converged them, and any other method is a single point on those. Where 17 saddles from the same search were set against experiments, mostly for small molecules on silicon and metals, r²SCAN+rVV10's energy from the gas was off by 0.38 eV on average (70% of their mean size), and too low in 16. Against seven measured activation energies of eliminations from silanes, halodisilanes and germanes in the gas, r²SCAN+rVV10 with zero-point terms was off by 0.18 eV on average (8%), and missed our mark on the changes between like reactions (0.28 eV off, or about 100% of their mean size). On those molecules ωB97M-V (7%) and CCSD(T) (5%) met our marks. The highest step of one atom's removal didn't predict the measured activation energies of eight whole etches of Si and SiO₂, and missed our mark. Three of those, all by halogens or their atoms, had a stage for which no path to a stable product was found, and the other five were off by 0.8 eV on average (about 80%). These checks, and any counts of repeated searches, are from calculations in our DFT code, another code. The quickest 26 of 28 steps that were searched afresh in both codes had the same sort of outcome, though in one a search found only a part of the path. Their r²SCAN+rVV10 barriers and other energies differed by a mean 0.018 eV (under 2%), and by at most 0.05 eV but for two reaction energies (0.13 and 0.28 eV), whose searches probably found different products. The other 2 weren't compared. RPBE has no dispersion term, so can put a state that dispersion binds, as it does a large adsorbed molecule, far too high. The methods' agreement is therefore also counted without it. A value “on a cluster” is a hybrid's on the slab, corrected to the named method on a cluster that is cut from it, and so isn't independent of that hybrid's."], "members": [{"member": "to *Ge (a back bond)", "r²SCAN+rVV10": 0.97, "HSE06-D3(BJ)": 1.23, "rev-vdW-DF2": 0.91, "RPBE": 1.66, "ωB97M-V on a cluster": 1.3}, {"member": "to *GeH (a dimer bond)", "r²SCAN+rVV10": 0.7, "HSE06-D3(BJ)": 0.86, "rev-vdW-DF2": 0.63, "RPBE": 1.34, "ωB97M-V on a cluster": 0.91}], "agreement": {"margin": 0.03, "all methods but RPBE and ωB97M-V on a cluster": {"on_each_member's_sign": {"agree": 2, "disagree": 0}, "on_each_pair's_order": {"agree": 1, "disagree": 0}}, "all methods": {"on_each_member's_sign": {"agree": 2, "disagree": 0}, "on_each_pair's_order": {"agree": 1, "disagree": 0}}, "HSE06-D3(BJ) against r²SCAN+rVV10": {"on_each_member's_sign": {"agree": 2, "disagree": 0}, "on_each_pair's_order": {"agree": 1, "disagree": 0}, "mean_difference": 0.21, "mean_absolute_difference_as_percent_of_the_mean_size": 25.1, "mean_absolute_difference_in_changes_between_members_as_percent_of_their_mean_size": 37.0}, "rev-vdW-DF2 against r²SCAN+rVV10": {"on_each_member's_sign": {"agree": 2, "disagree": 0}, "on_each_pair's_order": {"agree": 1, "disagree": 0}, "mean_difference": -0.065, "mean_absolute_difference_as_percent_of_the_mean_size": 7.8, "mean_absolute_difference_in_changes_between_members_as_percent_of_their_mean_size": 3.7}, "RPBE against r²SCAN+rVV10": {"on_each_member's_sign": {"agree": 2, "disagree": 0}, "on_each_pair's_order": {"agree": 1, "disagree": 0}, "mean_difference": 0.665, "mean_absolute_difference_as_percent_of_the_mean_size": 79.6, "mean_absolute_difference_in_changes_between_members_as_percent_of_their_mean_size": 18.5}, "ωB97M-V on a cluster against r²SCAN+rVV10": {"on_each_member's_sign": {"agree": 2, "disagree": 0}, "on_each_pair's_order": {"agree": 1, "disagree": 0}, "mean_difference": 0.27, "mean_absolute_difference_as_percent_of_the_mean_size": 32.3, "mean_absolute_difference_in_changes_between_members_as_percent_of_their_mean_size": 44.4}}}, {"quantity": "the adsorption energy, in eV", "methods_and_checks": ["Plane-wave PAW DFT on slabs in VASP 6.6.1, with no zero-point terms. A learned potential proposed the structures, r²SCAN+rVV10 converged them, and any other method is a single point on those. Where 17 saddles from the same search were set against experiments, mostly for small molecules on silicon and metals, r²SCAN+rVV10's energy from the gas was off by 0.38 eV on average (70% of their mean size), and too low in 16. Against seven measured activation energies of eliminations from silanes, halodisilanes and germanes in the gas, r²SCAN+rVV10 with zero-point terms was off by 0.18 eV on average (8%), and missed our mark on the changes between like reactions (0.28 eV off, or about 100% of their mean size). On those molecules ωB97M-V (7%) and CCSD(T) (5%) met our marks. The highest step of one atom's removal didn't predict the measured activation energies of eight whole etches of Si and SiO₂, and missed our mark. Three of those, all by halogens or their atoms, had a stage for which no path to a stable product was found, and the other five were off by 0.8 eV on average (about 80%). These checks, and any counts of repeated searches, are from calculations in our DFT code, another code. The quickest 26 of 28 steps that were searched afresh in both codes had the same sort of outcome, though in one a search found only a part of the path. Their r²SCAN+rVV10 barriers and other energies differed by a mean 0.018 eV (under 2%), and by at most 0.05 eV but for two reaction energies (0.13 and 0.28 eV), whose searches probably found different products. The other 2 weren't compared. RPBE has no dispersion term, so can put a state that dispersion binds, as it does a large adsorbed molecule, far too high. The methods' agreement is therefore also counted without it. A value “on a cluster” is a hybrid's on the slab, corrected to the named method on a cluster that is cut from it, and so isn't independent of that hybrid's."], "members": [{"member": "to *Ge (a back bond)", "r²SCAN+rVV10": -0.85, "HSE06-D3(BJ)": -0.72, "rev-vdW-DF2": -0.73, "RPBE": -0.01, "ωB97M-V on a cluster": -0.72}, {"member": "to *GeH (a dimer bond)", "r²SCAN+rVV10": -0.85, "HSE06-D3(BJ)": -0.73, "rev-vdW-DF2": -0.74, "RPBE": -0.01, "ωB97M-V on a cluster": -0.73}], "agreement": {"margin": 0.03, "all methods but RPBE and ωB97M-V on a cluster": {"on_each_member's_sign": {"agree": 2, "disagree": 0}, "on_each_pair's_order": {"agree": 0, "disagree": 0, "too_close_to_tell": 1}}, "all methods": {"on_each_member's_sign": {"agree": 0, "disagree": 0, "too_close_to_tell": 2}, "on_each_pair's_order": {"agree": 0, "disagree": 0, "too_close_to_tell": 1}}, "HSE06-D3(BJ) against r²SCAN+rVV10": {"on_each_member's_sign": {"agree": 2, "disagree": 0}, "on_each_pair's_order": {"agree": 0, "disagree": 0, "too_close_to_tell": 1}, "mean_difference": 0.125, "mean_absolute_difference_as_percent_of_the_mean_size": 14.7, "mean_absolute_difference_in_changes_between_members_as_percent_of_their_mean_size": null}, "rev-vdW-DF2 against r²SCAN+rVV10": {"on_each_member's_sign": {"agree": 2, "disagree": 0}, "on_each_pair's_order": {"agree": 0, "disagree": 0, "too_close_to_tell": 1}, "mean_difference": 0.115, "mean_absolute_difference_as_percent_of_the_mean_size": 13.5, "mean_absolute_difference_in_changes_between_members_as_percent_of_their_mean_size": null}, "RPBE against r²SCAN+rVV10": {"on_each_member's_sign": {"agree": 0, "disagree": 0, "too_close_to_tell": 2}, "on_each_pair's_order": {"agree": 0, "disagree": 0, "too_close_to_tell": 1}, "mean_difference": 0.84, "mean_absolute_difference_as_percent_of_the_mean_size": 98.8, "mean_absolute_difference_in_changes_between_members_as_percent_of_their_mean_size": null}, "ωB97M-V on a cluster against r²SCAN+rVV10": {"on_each_member's_sign": {"agree": 2, "disagree": 0}, "on_each_pair's_order": {"agree": 0, "disagree": 0, "too_close_to_tell": 1}, "mean_difference": 0.125, "mean_absolute_difference_as_percent_of_the_mean_size": 14.7, "mean_absolute_difference_in_changes_between_members_as_percent_of_their_mean_size": null}}}, {"quantity": "the reaction energy, in eV", "methods_and_checks": ["Plane-wave PAW DFT on slabs in VASP 6.6.1, with no zero-point terms. A learned potential proposed the structures, r²SCAN+rVV10 converged them, and any other method is a single point on those. Where 17 saddles from the same search were set against experiments, mostly for small molecules on silicon and metals, r²SCAN+rVV10's energy from the gas was off by 0.38 eV on average (70% of their mean size), and too low in 16. Against seven measured activation energies of eliminations from silanes, halodisilanes and germanes in the gas, r²SCAN+rVV10 with zero-point terms was off by 0.18 eV on average (8%), and missed our mark on the changes between like reactions (0.28 eV off, or about 100% of their mean size). On those molecules ωB97M-V (7%) and CCSD(T) (5%) met our marks. The highest step of one atom's removal didn't predict the measured activation energies of eight whole etches of Si and SiO₂, and missed our mark. Three of those, all by halogens or their atoms, had a stage for which no path to a stable product was found, and the other five were off by 0.8 eV on average (about 80%). These checks, and any counts of repeated searches, are from calculations in our DFT code, another code. The quickest 26 of 28 steps that were searched afresh in both codes had the same sort of outcome, though in one a search found only a part of the path. Their r²SCAN+rVV10 barriers and other energies differed by a mean 0.018 eV (under 2%), and by at most 0.05 eV but for two reaction energies (0.13 and 0.28 eV), whose searches probably found different products. The other 2 weren't compared. RPBE has no dispersion term, so can put a state that dispersion binds, as it does a large adsorbed molecule, far too high. The methods' agreement is therefore also counted without it. A value “on a cluster” is a hybrid's on the slab, corrected to the named method on a cluster that is cut from it, and so isn't independent of that hybrid's."], "members": [{"member": "to *Ge (a back bond)", "note": "It's to the lowest product found. The path's own is +0.36 eV in r²SCAN+rVV10. ", "r²SCAN+rVV10": 0.17, "HSE06-D3(BJ)": 0.37, "rev-vdW-DF2": 0.23, "RPBE": 0.54}, {"member": "to *GeH (a dimer bond)", "note": "It's to the lowest product found. The path's own is -0.34 eV in r²SCAN+rVV10. ", "r²SCAN+rVV10": -0.45, "HSE06-D3(BJ)": -0.3, "rev-vdW-DF2": -0.36, "RPBE": 0.0}], "agreement": {"margin": 0.03, "all methods but RPBE": {"on_each_member's_sign": {"agree": 2, "disagree": 0}, "on_each_pair's_order": {"agree": 1, "disagree": 0}}, "all methods": {"on_each_member's_sign": {"agree": 1, "disagree": 0, "too_close_to_tell": 1}, "on_each_pair's_order": {"agree": 1, "disagree": 0}}, "HSE06-D3(BJ) against r²SCAN+rVV10": {"on_each_member's_sign": {"agree": 2, "disagree": 0}, "on_each_pair's_order": {"agree": 1, "disagree": 0}, "mean_difference": 0.175, "mean_absolute_difference_as_percent_of_the_mean_size": 56.5, "mean_absolute_difference_in_changes_between_members_as_percent_of_their_mean_size": 8.1}, "rev-vdW-DF2 against r²SCAN+rVV10": {"on_each_member's_sign": {"agree": 2, "disagree": 0}, "on_each_pair's_order": {"agree": 1, "disagree": 0}, "mean_difference": 0.075, "mean_absolute_difference_as_percent_of_the_mean_size": 24.2, "mean_absolute_difference_in_changes_between_members_as_percent_of_their_mean_size": 4.8}, "RPBE against r²SCAN+rVV10": {"on_each_member's_sign": {"agree": 1, "disagree": 0, "too_close_to_tell": 1}, "on_each_pair's_order": {"agree": 1, "disagree": 0}, "mean_difference": 0.41, "mean_absolute_difference_as_percent_of_the_mean_size": 132.3, "mean_absolute_difference_in_changes_between_members_as_percent_of_their_mean_size": 12.9}}}]}